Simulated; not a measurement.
{"material": "amorphous SiO₂/largely crystalline HfO₂ with an oxide layer of 50% Sr and 50% Zr, at 10.9×10¹⁴ cations/cm²", "family": "thinner and thicker dipole layers between amorphous silica and largely crystalline hafnia", "design": {"dopant": "Zr", "codopant": "Sr", "share": 50, "cations": 12}, "added_cations_1e14_per_cm2": {"Sr": 5.44, "Zr": 5.44}, "method": "Learned potentials made this structure. NEP89 quenched the two films, and PET-MAD relaxed them, and then, with every mass set to 25 u, melted the middle of the stack at 5000 K, held it at 3200 K for 4.5 ps, cooled it to 1400 K in 9 ps and then to 100 K, and relaxed it. r²SCAN at 500 eV (PAW, Γ point, dipole correction) then relaxed it for up to 12 steps, towards 0.12 eV/Å. Atoms tagged 0 stayed where the potentials put them, and those tagged 2 moved as one body. The undoped stacks' and crystalline oxides' values were calculated beforehand in the DFT code, with the same PAW files. A threshold shift is the vacuum step of a blank, which is the same stack with a layer of HfO₂, less this stack's. The blank's layer has as many cations as this one. What HSE06 adds to the blank is taken from a blank with eight. No cell was tested for whether bonds still join the silica to the hafnia.", "check_against_measurements": "At this dose the method failed its check. With La, Al and Y, mean shifts from the blank were 0.37 V off, where predicting no shift gives 0.29, though the three came out in the measured order. From the stack with no layer, which wasn't the check's zero, they were 0.20 V off. The measured values were interpolated or scaled from other doses, and the other elements and quantities are unchecked at this one. Measured with Sr alone, in other stacks: the most negative of five caps of unknown dose (Kirsch et al., Applied Physics Letters, 2008), whose shifts were 0.25 to 0.6 V in size (Sivasubramani et al., VLSI Symposium 2007). No measured shift was compared for Zr.", "limits": "There is no silicon channel, gate metal or fixed charge, and the layer was put at the interface by hand. The potentials have no explicit long-range electrostatics. PET-MAD's energies favour large dipoles more than r²SCAN's do, so it probably exaggerates differences between layers. The slab's free faces can set its gap. The melt's height is fixed by an assumed volume for each oxide, which the added thickness mostly repeats.", "note": "This is one small glass. Its step scatters from glass to glass by 0.6 to 1.2 V, depending on the layer, so only the mean of many is a prediction. A state's shares are as the DFT code divides it among the atoms, and another division would give other shares.", "zero_of_the_shifts": "The blank only adds HfO₂ to HfO₂, which should shift nothing, yet its vacuum step lies 0.41 ± 0.05 V from that of the stack with no layer, for an unknown cause. So the zero of these shifts is unsure by about that much, and those from the blank were mostly more negative than the measured ones.", "threshold_shift_of_all_cells_V": {"mean": -0.906, "standard_error": 0.074, "cells": 127, "mean_from_the_stack_with_no_layer": -0.501}, "r2SCAN": {"vacuum_step_hafnia_less_silica_eV": -0.924, "slab_gap_eV": 4.144, "highest_filled_state_shares": {"O": 0.95, "Si": 0.0, "Hf": 0.03, "Zr": 0.01, "Sr": 0.01}, "lowest_empty_state_shares": {"O": 0.4, "Si": 0.0, "Hf": 0.59, "Zr": 0.01, "Sr": 0.0}, "threshold_shift_V": -0.534, "largest_force_left_eV_per_angstrom": 0.106, "dopants": {"Sr": {"effective_coordination_number": 5.28, "oxygen_bond_angstrom": 2.545, "share_of_its_oxygens_on_Si": 0.46, "share_of_its_oxygens_on_Hf": 0.38}, "Zr": {"effective_coordination_number": 5.84, "oxygen_bond_angstrom": 2.119, "share_of_its_oxygens_on_Si": 0.27, "share_of_its_oxygens_on_Hf": 0.54}}, "Si_O_Si_bridges": 43, "oxygens_on_one_Si": 10, "O_O_bonds": 0}, "structure_from_the_learned_potentials": {"cell_angstrom": [10.5, 10.5, 30.0], "elements": "O O O O O O O O O Si O O Si Si O Si Si Si O O O O O O O Si O O O O O Si O O O O O O O O O O Si Si Si O Si O O O Si O O O Si Si O O Si Si Si O Si O Si Si O O Si O Si Si O Hf O O O O O O O Hf Hf O O O Hf Hf O Hf O O O Hf Hf O Hf O O O Hf O O O O O O Hf O O O O Hf O O Hf O Hf Hf O O O O Hf O Hf O O O O O Hf O Hf Hf O Hf Hf O Hf O Hf O O O Zr O O Zr O Zr O O Sr O O O Sr O Zr Zr O O O Sr O O Sr O O Sr Zr O Sr", "tags": "100100010010101110101101110110001101111000110010000000101110111110110000222121121221112121122211111112121211212221111122122112111222221221222122111111111111111111111111111111", "positions_angstrom": [[4.421, 2.958, 8.35], [7.977, 2.748, 6.699], [0.426, 9.484, 7.281], [0.568, 0.825, 10.583], [2.584, 2.646, 5.571], [4.185, 0.449, 6.032], [9.515, 9.741, 5.094], [1.715, 5.611, 9.817], [2.039, 4.202, 7.598], [7.746, 1.691, 7.894], [9.816, 9.504, 12.173], [6.371, 1.012, 7.438], [3.367, 1.77, 8.857], [0.568, 9.525, 5.655], [4.505, 7.429, 15.417], [5.068, 4.314, 8.99], [1.083, 5.11, 11.232], [9.56, 9.828, 8.069], [6.298, 9.523, 10.505], [1.297, 8.131, 5.157], [8.296, 6.292, 9.953], [4.316, 0.613, 9.406], [8.597, 4.931, 5.457], [1.479, 9.398, 13.734], [7.694, 2.238, 9.458], [1.347, 2.11, 11.143], [0.085, 3.268, 6.069], [10.225, 5.933, 11.672], [7.752, 6.597, 12.526], [8.351, 9.051, 7.314], [9.152, 0.88, 7.899], [5.559, 10.349, 6.69], [4.116, 2.546, 12.794], [1.541, 8.877, 10.989], [2.138, 6.81, 7.333], [2.574, 2.389, 10.126], [9.753, 9.345, 9.595], [6.391, 2.38, 11.737], [0.588, 3.545, 11.17], [9.245, 4.48, 8.041], [2.243, 1.184, 7.724], [7.773, 6.522, 7.408], [10.392, 9.322, 13.743], [3.07, 9.04, 11.542], [9.147, 3.828, 6.533], [1.614, 5.299, 5.275], [5.243, 3.487, 12.069], [8.038, 7.598, 5.072], [1.598, 0.23, 5.322], [6.657, 4.666, 8.668], [1.607, 3.85, 6.079], [4.051, 5.562, 8.591], [10.165, 6.702, 6.437], [6.602, 9.758, 5.551], [7.891, 2.593, 11.066], [1.216, 6.734, 5.998], [4.216, 4.09, 16.604], [9.939, 7.77, 14.095], [5.046, 9.657, 9.524], [2.69, 1.112, 6.154], [8.614, 5.733, 11.466], [3.64, 8.155, 12.782], [0.201, 9.765, 10.834], [3.954, 8.589, 10.21], [3.257, 1.168, 13.032], [8.066, 5.465, 8.589], [4.908, 4.233, 10.615], [8.808, 1.688, 11.994], [8.619, 6.443, 6.036], [5.19, 9.317, 7.922], [2.451, 5.576, 8.346], [8.099, 9.102, 5.702], [5.564, 3.96, 23.111], [4.094, 7.46, 24.498], [2.798, 2.213, 24.873], [6.324, 5.697, 21.338], [5.241, 9.21, 24.924], [10.32, 7.307, 19.066], [8.615, 4.678, 18.485], [8.094, 3.962, 22.921], [1.432, 4.225, 15.233], [6.68, 5.71, 23.402], [1.43, 2.213, 23.398], [1.66, 9.169, 16.504], [7.976, 7.208, 20.036], [3.26, 3.626, 18.928], [1.431, 9.212, 23.396], [9.428, 2.91, 18.613], [10.492, 2.21, 24.925], [0.598, 0.444, 20.505], [7.072, 8.522, 14.834], [2.799, 9.215, 24.871], [2.798, 5.716, 24.872], [4.094, 0.46, 24.501], [8.445, 6.631, 18.047], [3.903, 5.798, 20.294], [2.251, 3.865, 20.616], [2.748, 0.3, 19.954], [0.806, 3.605, 19.118], [7.669, 8.617, 17.684], [5.957, 7.509, 20.472], [2.844, 7.462, 22.914], [1.154, 8.935, 21.253], [5.239, 5.709, 24.924], [4.425, 9.65, 16.871], [8.048, 5.713, 24.877], [6.844, 2.255, 21.274], [5.678, 3.816, 20.822], [0.314, 3.963, 23.112], [4.141, 2.542, 21.112], [0.315, 7.462, 23.111], [10.492, 9.212, 24.924], [9.345, 7.462, 24.504], [5.841, 4.06, 18.908], [7.948, 1.378, 18.383], [5.979, 8.208, 16.614], [5.499, 7.077, 18.488], [4.338, 5.264, 18.206], [4.093, 3.959, 24.502], [8.094, 0.462, 22.919], [6.707, 9.316, 21.258], [8.05, 2.214, 24.878], [8.095, 7.461, 22.919], [7.679, 0.614, 20.309], [1.446, 5.777, 21.243], [6.681, 2.212, 23.404], [4.25, 8.68, 20.891], [9.331, 5.068, 14.292], [5.648, 0.586, 19.587], [2.844, 0.462, 22.915], [5.566, 0.462, 23.112], [9.347, 0.46, 24.502], [0.315, 0.462, 23.108], [1.429, 5.713, 23.398], [2.664, 7.439, 20.662], [5.241, 2.211, 24.928], [6.682, 9.211, 23.401], [4.365, 0.428, 21.028], [5.568, 7.461, 23.11], [9.344, 3.961, 24.505], [8.05, 9.214, 24.876], [9.67, 7.838, 20.881], [2.841, 3.962, 22.917], [10.491, 5.712, 24.926], [1.421, 2.181, 21.327], [3.111, 8.864, 14.924], [10.386, 2.555, 16.881], [3.413, 0.112, 11.806], [2.637, 10.25, 17.946], [8.225, 4.174, 11.301], [8.191, 6.803, 14.694], [0.634, 0.158, 18.58], [2.766, 1.612, 17.198], [10.162, 2.491, 14.29], [7.15, 6.346, 16.381], [9.623, 10.469, 14.576], [9.289, 9.708, 20.552], [7.425, 10.241, 12.523], [1.909, 6.995, 15.256], [0.669, 5.837, 14.2], [1.224, 7.256, 17.33], [2.437, 8.137, 18.801], [2.285, 5.622, 17.657], [9.825, 6.841, 16.536], [3.806, 5.211, 14.591], [5.499, 4.766, 12.976], [9.479, 1.736, 20.359], [5.428, 6.843, 11.525], [1.953, 5.361, 12.579], [1.722, 1.798, 12.734], [9.359, 10.214, 17.005], [1.868, 3.439, 17.237], [3.622, 0.395, 14.38], [5.289, 2.0, 17.576]]}, "structure_after_r2SCAN": {"cell_angstrom": [10.5, 10.5, 30.0], "elements": "O O O O O O O O O Si O O Si Si O Si Si Si O O O O O O O Si O O O O O Si O O O O O O O O O O Si Si Si O Si O O O Si O O O Si Si O O Si Si Si O Si O Si Si O O Si O Si Si O Hf O O O O O O O Hf Hf O O O Hf Hf O Hf O O O Hf Hf O Hf O O O Hf O O O O O O Hf O O O O Hf O O Hf O Hf Hf O O O O Hf O Hf O O O O O Hf O Hf Hf O Hf Hf O Hf O Hf O O O Zr O O Zr O Zr O O Sr O O O Sr O Zr Zr O O O Sr O O Sr O O Sr Zr O Sr", "tags": "100100010010101110101101110110001101111000110010000000101110111110110000222121121221112121122211111112121211212221111122122112111222221221222122111111111111111111111111111111", "positions_angstrom": [[4.418, 2.966, 8.295], [7.977, 2.748, 6.699], [0.426, 9.484, 7.281], [0.507, 0.82, 10.446], [2.584, 2.646, 5.571], [4.185, 0.449, 6.032], [9.515, 9.741, 5.094], [1.653, 5.66, 9.758], [2.039, 4.202, 7.598], [7.746, 1.691, 7.894], [9.688, 9.546, 12.048], [6.371, 1.012, 7.438], [3.374, 1.789, 8.83], [0.568, 9.525, 5.655], [4.326, 7.372, 15.215], [5.067, 4.308, 8.96], [1.009, 5.088, 11.123], [9.56, 9.828, 8.069], [6.188, 9.44, 10.533], [1.297, 8.131, 5.157], [8.317, 6.322, 9.914], [4.343, 0.65, 9.383], [8.597, 4.931, 5.457], [1.346, 9.475, 13.538], [7.652, 2.236, 9.442], [1.265, 2.118, 11.01], [0.085, 3.268, 6.069], [10.17, 5.914, 11.637], [7.642, 6.645, 12.395], [8.351, 9.051, 7.314], [9.152, 0.88, 7.899], [5.559, 10.349, 6.69], [4.038, 2.55, 12.688], [1.428, 8.845, 10.871], [2.138, 6.81, 7.333], [2.544, 2.413, 10.067], [9.668, 9.29, 9.558], [6.356, 2.374, 11.725], [0.483, 3.544, 10.987], [9.245, 4.48, 8.041], [2.243, 1.184, 7.724], [7.773, 6.522, 7.408], [10.264, 9.346, 13.597], [2.943, 9.049, 11.42], [9.147, 3.828, 6.533], [1.614, 5.299, 5.275], [5.202, 3.483, 12.022], [8.038, 7.598, 5.072], [1.598, 0.23, 5.322], [6.657, 4.666, 8.668], [1.607, 3.85, 6.079], [4.051, 5.562, 8.591], [10.165, 6.702, 6.437], [6.602, 9.758, 5.551], [7.842, 2.603, 11.038], [1.216, 6.734, 5.998], [3.96, 4.084, 16.298], [9.804, 7.801, 13.902], [4.986, 9.657, 9.506], [2.69, 1.112, 6.154], [8.548, 5.742, 11.425], [3.507, 8.161, 12.649], [0.118, 9.772, 10.756], [3.833, 8.612, 10.095], [3.15, 1.184, 12.894], [8.066, 5.465, 8.589], [4.877, 4.205, 10.568], [8.78, 1.717, 11.953], [8.619, 6.443, 6.036], [5.19, 9.317, 7.922], [2.451, 5.576, 8.346], [8.099, 9.102, 5.702], [5.345, 3.975, 22.731], [3.875, 7.476, 24.118], [2.58, 2.229, 24.494], [6.121, 5.69, 20.967], [5.022, 9.225, 24.544], [10.102, 7.32, 18.75], [8.405, 4.683, 18.179], [7.874, 3.977, 22.541], [1.221, 4.246, 14.99], [6.462, 5.725, 23.022], [1.211, 2.229, 23.019], [1.427, 9.189, 16.227], [7.755, 7.227, 19.731], [3.062, 3.664, 18.615], [1.212, 9.227, 23.016], [9.224, 2.922, 18.285], [10.273, 2.225, 24.545], [0.381, 0.459, 20.187], [6.889, 8.537, 14.573], [2.58, 9.23, 24.491], [2.578, 5.732, 24.492], [3.875, 0.476, 24.121], [8.233, 6.629, 17.784], [3.705, 5.84, 19.949], [2.026, 3.888, 20.277], [2.533, 0.306, 19.649], [0.589, 3.626, 18.793], [7.473, 8.627, 17.405], [5.73, 7.516, 20.152], [2.625, 7.477, 22.534], [0.932, 8.947, 20.893], [5.02, 5.725, 24.544], [4.184, 9.619, 16.545], [7.829, 5.728, 24.498], [6.602, 2.244, 20.891], [5.449, 3.822, 20.451], [0.095, 3.978, 22.732], [3.92, 2.549, 20.764], [0.096, 7.478, 22.731], [10.273, 9.227, 24.544], [9.126, 7.477, 24.124], [5.622, 4.081, 18.544], [7.74, 1.399, 18.012], [5.774, 8.226, 16.349], [5.292, 7.108, 18.185], [4.128, 5.296, 17.864], [3.874, 3.975, 24.122], [7.875, 0.477, 22.539], [6.467, 9.361, 20.883], [7.831, 2.229, 24.499], [7.876, 7.476, 22.54], [7.458, 0.616, 19.927], [1.224, 5.799, 20.88], [6.462, 2.228, 23.024], [4.033, 8.7, 20.548], [9.14, 5.08, 14.05], [5.404, 0.594, 19.174], [2.625, 0.478, 22.535], [5.347, 0.478, 22.732], [9.128, 0.476, 24.122], [0.096, 0.477, 22.728], [1.21, 5.729, 23.018], [2.458, 7.459, 20.315], [5.022, 2.226, 24.548], [6.463, 9.227, 23.021], [4.184, 0.448, 20.671], [5.349, 7.476, 22.731], [9.125, 3.976, 24.125], [7.831, 9.23, 24.497], [9.454, 7.853, 20.561], [2.622, 3.978, 22.537], [10.272, 5.728, 24.546], [1.196, 2.201, 20.96], [2.957, 8.862, 14.736], [10.189, 2.554, 16.578], [3.27, 0.126, 11.663], [2.416, 10.277, 17.66], [8.146, 4.193, 11.234], [8.054, 6.81, 14.531], [0.434, 0.192, 18.267], [2.57, 1.628, 16.898], [10.001, 2.502, 14.079], [6.929, 6.343, 16.141], [9.44, 10.476, 14.4], [9.068, 9.716, 20.19], [7.33, 10.23, 12.528], [1.73, 7.013, 15.004], [0.488, 5.846, 13.968], [1.006, 7.275, 17.039], [2.227, 8.167, 18.472], [2.074, 5.648, 17.368], [9.596, 6.818, 16.241], [3.61, 5.237, 14.328], [5.469, 4.762, 12.921], [9.249, 1.738, 20.014], [5.365, 6.909, 11.446], [1.901, 5.317, 12.438], [1.629, 1.841, 12.601], [9.158, 10.214, 16.764], [1.676, 3.451, 16.944], [3.523, 0.397, 14.224], [5.082, 2.042, 17.175]]}, "run_times": ["melt and quench of 2 cells with the learned potential PET-MAD, 64 runs (174 atoms): 2,868 to 5,263 s each on 4 vCPUs (AMD EPYC, Intel Xeon).", "r²SCAN relaxation, 127 runs (174 atoms): 126 to 1,047 s each on 16 vCPUs (AMD EPYC, Intel Xeon).", "HSE06 single point, 4 runs (174 atoms): 421 to 773 s each on 16 vCPUs (AMD EPYC)."]}